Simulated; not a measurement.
{"material": "amorphous Ge₂₈Se₅₃S₁₉", "nominal_atomic_percent": {"Ge": 28.0, "S": 19.0, "Se": 53.0}, "how_its_cells_were_made": "A learned potential (a NEP) cooled 6 melts of about 100 atoms (starting temperature 1200 K) at 0.7 K/ps, under 0.3 GPa, and another, PET-MAD, annealed them. VASP, in r²SCAN+rVV10 without spin, then relaxed each glass's atoms and volume at 0 K. The melts were cooled under a load, which was chosen to bring six trial glasses near their measured densities. So fast a quench leaves more disorder than a real glass has, and the composition may really crystallise or unmix.", "cell": "Number 5 of 6. One cell's values scatter about the glass's.", "atoms_in_the_cell": {"Ge": 28, "S": 19, "Se": 53}, "structure": {"method": "A learned potential's quench, last relaxed in r²SCAN+rVV10 by our DFT code.", "cubic_cell_side_angstrom": 14.455, "positions_angstrom": {"Ge": [[6.15, 13.12, 3.14], [11.92, 13.78, 8.47], [4.17, 0.39, 5.56], [3.9, 6.68, 12.26], [12.69, 2.88, 12.56], [11.29, 0.11, 0.3], [2.54, 9.78, 13.28], [9.22, 7.28, 0.5], [5.27, 10.02, 12.56], [13.19, 12.05, 1.86], [5.41, 0.59, 14.31], [4.18, 4.09, 5.46], [0.12, 0.69, 10.43], [12.58, 10.13, 8.25], [5.05, 0.12, 11.3], [12.86, 3.98, 4.39], [7.21, 5.18, 1.41], [3.87, 4.16, 0.25], [1.47, 5.28, 2.72], [0.77, 9.08, 6.51], [11.95, 0.32, 3.75], [9.45, 11.33, 7.6], [11.09, 10.14, 14.17], [3.0, 0.19, 8.44], [7.92, 11.74, 5.2], [3.21, 7.48, 4.7], [5.67, 5.59, 8.34], [13.22, 3.98, 9.58]], "S": [[13.02, 8.9, 6.42], [12.96, 12.15, 7.38], [3.46, 10.34, 11.31], [4.29, 10.28, 0.13], [6.82, 10.97, 3.45], [1.56, 13.54, 9.78], [10.74, 0.75, 5.56], [10.1, 11.36, 5.46], [4.1, 4.43, 12.51], [11.23, 10.97, 1.78], [11.55, 2.99, 10.62], [14.1, 4.08, 6.27], [9.16, 5.4, 8.09], [10.28, 14.44, 2.29], [4.85, 7.6, 8.92], [2.36, 7.33, 2.65], [7.28, 10.96, 7.21], [12.62, 14.08, 10.56], [13.13, 5.04, 12.95]], "Se": [[10.62, 4.6, 4.76], [6.88, 13.51, 0.94], [2.31, 3.53, 4.12], [14.15, 9.48, 9.9], [8.07, 7.07, 2.56], [3.8, 9.78, 4.89], [7.46, 5.94, 6.75], [12.84, 5.29, 7.62], [3.1, 6.86, 10.01], [0.3, 2.34, 8.77], [0.64, 10.68, 1.49], [5.2, 6.17, 4.85], [5.99, 12.68, 10.14], [4.67, 13.33, 7.36], [11.06, 2.4, 14.18], [13.36, 12.86, 4.06], [4.78, 2.25, 1.39], [3.86, 13.58, 3.55], [3.64, 13.98, 13.13], [9.37, 3.25, 7.95], [5.68, 2.22, 5.2], [3.71, 4.31, 7.75], [7.51, 14.06, 4.85], [1.65, 6.9, 6.35], [8.36, 5.4, 13.78], [0.63, 11.1, 13.58], [6.01, 7.75, 12.49], [6.69, 4.47, 10.2], [1.52, 4.3, 0.57], [7.0, 11.56, 11.95], [11.49, 11.73, 12.47], [6.74, 1.31, 12.49], [11.51, 7.04, 1.01], [10.18, 3.87, 2.5], [9.95, 13.32, 13.19], [8.83, 9.41, 14.0], [7.97, 3.15, 2.45], [13.68, 5.83, 3.16], [14.33, 5.42, 11.13], [13.46, 2.06, 3.13], [2.07, 1.08, 6.44], [12.38, 1.19, 7.02], [7.23, 2.6, 8.96], [9.6, 13.43, 8.73], [2.01, 7.47, 13.49], [4.96, 5.89, 1.39], [1.56, 10.51, 4.79], [10.38, 9.6, 8.91], [12.5, 8.3, 13.75], [4.12, 1.74, 9.84], [13.53, 13.86, 0.35], [0.31, 1.67, 12.58], [1.46, 10.16, 8.51]]}}, "density": {"method": "The volume that VASP's r²SCAN+rVV10 gave after the learned potential's quench.", "known_error": "It was about 4% under the measured density in 32 chalcogenide glasses and films.", "g_per_cm3": 3.75}, "thermal_conductivity": {"method": "Calculated by the harmonic theory of Allen and Feldman, in r²SCAN+rVV10 without spin, by our plane-wave PAW DFT code. That relaxed the cell's atoms again at its volume, to 0.003 eV/Å, and found its force constants by perturbation theory, at 300 eV and Γ. They were interpolated to 4×4×4 wavevectors, with the long-ranged forces of the Born charges. A mode's diffusivity sums its couplings to the others by the heat flux, and we gave that sum's delta function a Gaussian's standard deviation of 0.47 meV, which is four spacings of the lower half of the modes. The modes have Bose–Einstein statistics, and the structure is frozen at every temperature. Anharmonicity, the long free paths of sound waves, any electrons' heat and a film's interfaces are left out.", "known_error": "It usually reads low, and it failed its check on changes. For about 35 chalcogenide glasses and films at room temperature, it gave a median of about 0.75 of the measured value, and 0.6 to 1.15 for eight in ten. Most bulk selenides read about 0.7, as did Ge₂Sb₂Te₅, the best-measured film, while one laboratory's films and two Te-rich glasses mostly read high. It followed the changes among bulk Ge–Ga–Se glasses, but among like tellurides it did worse than assuming none. Other temperatures are unchecked, and many such glasses soften or crystallise below 600 K.", "at_300_k_w_per_m_k": 0.136, "along_x_y_and_z_at_300_k_w_per_m_k": [0.123, 0.13, 0.154], "by_temperature_w_per_m_k": {"100 K": 0.119, "150 K": 0.128, "200 K": 0.132, "250 K": 0.135, "300 K": 0.136, "400 K": 0.137, "500 K": 0.138, "600 K": 0.138}}, "dielectric_response": {"method": "Perturbation theory in r²SCAN+rVV10 by our DFT code, on one shifted k-point, with the ions' part from the harmonic modes at Γ. One soft mode can dominate that part in a cell.", "known_error": "These weren't checked against measurements, and defect levels in a quenched cell's gap can inflate them. In 99 chalcogenide cells the electronic constant was a median 6% above that of a method in VASP, and the static one 9%.", "electronic_dielectric_constant": 5.48, "static_dielectric_constant": 7.13, "mean_born_charges_e": {"Ge": 2.4, "S": -1.22, "Se": -0.83}}, "run_times": ["r²SCAN+rVV10 relaxation, perturbation theory with a field and Allen–Feldman sums in our DFT code (100 atoms): 988 s on 16 vCPUs (AMD EPYC)."]}